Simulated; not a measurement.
{"formula": "CoAsS", "space_group": "Pmn2_1", "property": "relaxed structure and formation energy", "method": {"name": "r²SCAN", "program": "dft", "known_error": "On compounds other than oxides and halides in our tests, it missed measured formation enthalpies by 0.06 eV per atom and volumes by 1.6% on average. Its competing phases and elements may have used any of our builds. Put on one zero, their energies agreed within 0.13 meV per atom in nine of ten, but about one magnetic run in fifty ended in another state."}, "notes": ["The hull is built from a list of measured and predicted phases of these elements, in the same method. Most of those were relaxed by a learned potential and then loosely by DFT, which in a few left the potential's cell as it was.", "In our tests the cohesive energies of 22 transition metals missed by 0.4 eV per atom on average, and a compound carries its elements' errors in proportion."], "caution": "Some of these results are doubtful; see the notes after them.", "structure": {"cell": {"a": 3.467, "b": 4.585, "c": 5.546}, "sites": [["Co", "2a", 0, 0.2388, 0], ["As", "2a", 0, 0.4585, 0.3758], ["S", "2a", 0, 0.0512, 0.6258]], "relaxed_in": "r²SCAN", "before_relaxation": {"source": "a measured one from the Crystallography Open Database", "space_group": "P2_1", "cell": {"a": 3.411, "b": 5.602, "c": 4.661, "beta": 90.2}, "sites": [["Co", "2a", 0.2448, 0, 0.2482], ["As", "2a", 0.2555, 0.6285, 0.0477], ["S", "2a", 0.2424, 0.3776, 0.441]]}}, "values": {"formation_energy_eV_per_atom": -0.482, "energy_above_hull_meV_per_atom": 0, "cohesive_energy_eV_per_atom": 4.0, "band_gap_eV": 0.09, "gap_is_direct": false, "least_direct_gap_eV": 1.07, "density_g_per_cm3": 6.25, "volume_Å3_per_atom": 14.69, "magnetic_order": "none", "dimensions_of_bonding": 3, "is_polar": true, "nearest_neighbours_Å": {"Co–S": 2.25, "Co–As": 2.32}, "neighbours": {"Co": "3 S (1 at 2.25 and 2 at 2.29 Å) and 3 As at 2.32 Å [CoS₃As₃ octahedron, angles 83 to 98°]", "As": "3 Co at 2.32 Å and 1 S at 2.33 Å", "S": "3 Co (1 at 2.25 and 2 at 2.29 Å) and 1 As at 2.33 Å"}, "shortest_distances_of_other_pairs_Å": {"Co–Co": 3.47}, "lowest_mixture_of_other_formulas": [{"formula": "Co3S4", "space_group": "Fd-3m", "share_of_atoms": 0.538, "formation_energy_eV_per_atom": -0.541, "structure_is_from": "the Materials Project"}, {"formula": "CoAs3", "space_group": "Im-3", "share_of_atoms": 0.41, "formation_energy_eV_per_atom": -0.285, "structure_is_from": "the Materials Project"}, {"formula": "As4S4", "space_group": "P2_1/c", "share_of_atoms": 0.051, "formation_energy_eV_per_atom": -0.169, "structure_is_from": "the Materials Project"}], "energy_above_that_mixture_meV_per_atom": -65}, "measured": ["Measured at an unlisted temperature, in space group P2_1: a = 3.411 Å, b = 5.602 Å, c = 4.661 Å and β = 90.20° (Scott and Nowacki, The Canadian Mineralogist 14, 561, 1976; COD 9004112). The relaxed volume is 1.0% smaller. The relaxed crystal is more symmetric than the measured one: its cell's shape differs by strains of up to 2.0%, and its atoms are displaced by up to 0.07 Å.", "Measured on CoAsS (cobaltite, Pca21): band gap 0.5 eV.", "Measured on CoAsS (cobaltite, Pca21): band gap 0.6 eV (298 K).", "Measured on CoAsS (cobaltite, Pca21): density 6.335 g/cm³ (calculated from X-ray cell).", "Measured on CoAsS (cobaltite, Pca21): density 6.3 g/cm³ (specific gravity).", "Measured on CoAsS (cobaltite, Pca21): density 6.3 g/cm³ (given as specific gravity).", "Measured on CoAsS (Pca21): volume 14.49 Å³/atom (diffraction).", "Measured on CoAsS (Pca21): volume 14.51 Å³/atom (diffraction)."], "notes_on_the_results": {"notes": ["DFT reaches this structure both by itself and after a learned potential has taken the relaxation's first steps. No distortion of lower symmetry was looked for, except any that an order of spins or orbitals brings, so the crystal may be unstable against one.", "With a gap as narrow as this crystal's, r²SCAN can put the wrong valley lowest, as it does in Ge.", "The crystal's relaxation began in space group P2_1 with 6 atoms in the primitive cell, and ended within 0.03 Å of the higher symmetry of space group Pmn2_1.", "Through its 3 S, Co shares corners with 6 Co (Co–S–Co 98 to 120°). That count leaves out As.", "The formation energy is relative to ferromagnetic fcc Co (lower in r²SCAN than its usual form), black As (not its usual form) and orthorhombic S₈.", "Another structure of this formula, a measured one (COD 9004218) in space group Pca2_1, lies 6 meV per atom above the crystal.", "The relaxed crystal is itself among the listed phases, one from the Materials Project, and the Materials Project or the COD lists a sample in its space group.", "No lower state came from starting with parallel or opposed spins.", "The band gap is indirect, from a point near k = (0, 0.38, 0) to the zone-boundary point k = (0.5, 0, 0.5). The least direct gap lies at a point near k = (0.18, 0.5, 0). Here k is in the reciprocal axes of the conventional cell.", "In r²SCAN, a gap as narrow as this crystal's is often half the real one, or less."]}, "run_times": {"relaxation_and_ground_state": ["r²SCAN single point, 11 runs: from 6 s (6 atoms, 120 k-points, spin-polarised, light settings) to 38 s (6 atoms, 320 k-points, spin-polarised, light settings) on 4 vCPUs (Intel Xeon), summing to 3.3 min.", "r²SCAN single point (12 atoms, 160 k-points, spin-polarised, light settings): 16 s on 16 vCPUs (Intel Xeon).", "r²SCAN relaxation, 2 runs (6 atoms): 12 s (160 k-points, 5 steps) and 55 s (200 k-points, 8 steps) on 4 vCPUs (Intel Xeon).", "r²SCAN single point with band energies, 2 runs (6 atoms, 240 k-points): 14 s (bands at 248 k-points) and 31 s (bands at 25 k-points) on 4 vCPUs (Intel Xeon).", "Together these used 25 vCPU-minutes."]}}